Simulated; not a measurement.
{"series": "Wet etching by water, with 3 further water molecules: Ge–OGeH₃, with GeH₃ or OH on the centre", "what_changes": "the number of OH groups on the centre", "about": "These values are gathered from the members' own records, and the series may have further members that aren't given here. A pair of members is compared in the methods that have both. The methods disagree on it if two put it in opposite orders, each by more than any stated margin, and it's otherwise too close to tell if one is within that margin. Signs are counted likewise. A percentage is null where the mean size is within the margin. Agreement between methods doesn't show that they're right.", "quantities": [{"quantity": "the free-energy barrier at 25 °C, in kJ/mol, as the largest rise from the separate reactants, their complex or an intermediate", "methods_and_checks": ["Each cluster is a free molecule, whose name gives the bond that breaks after a dash, or as atoms 1 and 2 of its SMILES, and one step's rate isn't a film's etch rate. The functionals' values are def2-TZVPD single points by PySCF 2.15.1, in SMD water unless another continuum is named, on B3LYP-D4's structures, which a learned potential proposed, and with B3LYP-D4's vibrations. Any CCSD(T) is Psi4 1.11's DLPNO, with MP2's correction to the basis limit and ωB97M-V's solvation. The separate reactants are the cluster alone, and the etchant with its waters, each at 1 mol/L but for water, which is pure. Every method's barrier is along the path whose top is the lowest found by ωB97M-V, though it may start from a minimum beside that path, and every method's highest free energy is on that same path, which needn't be the lowest by the other methods. These calculations missed their check against measurements. ωB97M-V's barriers are 13 kJ/mol (17%) off on average for molecules in water, and order 49 of 53 clearly different pairs rightly, but its differences are about as far off as the measured ones are large. Against films' etch rates it's 27 kJ/mol (30%) off for Si, Ge and their compounds, and 44 (54%) too low for metals' oxides. It orders only 24 of 35 clear pairs of films rightly, and wrongly makes nitride faster than silica in dilute HF, and Ge slower than Si in H₂O₂."], "members": [{"member": "Ge(GeH₃)₃–OGeH₃", "note": "Direct.", "ωB97M-V": 100.4, "PBE0-D3(BJ)": 100.8, "r²SCAN-D4": 92.4, "LC-ωPBE-D3(BJ)": 99.7, "ωB97M-V in C-PCM": 107.0}, {"member": "Ge(GeH₃)₂(OH)–OGeH₃", "note": "Direct.", "ωB97M-V": 94.7, "PBE0-D3(BJ)": 90.3, "r²SCAN-D4": 80.0, "LC-ωPBE-D3(BJ)": 93.8, "ωB97M-V in C-PCM": 97.6}, {"member": "Ge(GeH₃)(OH)₂–OGeH₃", "note": "Associative.", "ωB97M-V": 90.8, "PBE0-D3(BJ)": 85.8, "r²SCAN-D4": 74.3, "LC-ωPBE-D3(BJ)": 91.6, "ωB97M-V in C-PCM": 86.5}, {"member": "Ge(OH)₃–OGeH₃", "note": "Associative.", "ωB97M-V": 66.4, "PBE0-D3(BJ)": 61.9, "r²SCAN-D4": 48.2, "LC-ωPBE-D3(BJ)": 67.6, "ωB97M-V in C-PCM": 70.1}], "agreement": {"margin": 4.0, "all methods": {"on_each_member's_sign": {"agree": 4, "disagree": 0}, "on_each_pair's_order": {"agree": 5, "disagree": 0, "too_close_to_tell": 1}}, "PBE0-D3(BJ) against ωB97M-V": {"on_each_member's_sign": {"agree": 4, "disagree": 0}, "on_each_pair's_order": {"agree": 5, "disagree": 0, "too_close_to_tell": 1}, "mean_difference": -3.38, "mean_absolute_difference_as_percent_of_the_mean_size": 4.1, "mean_absolute_difference_in_changes_between_members_as_percent_of_their_mean_size": 15.4}, "r²SCAN-D4 against ωB97M-V": {"on_each_member's_sign": {"agree": 4, "disagree": 0}, "on_each_pair's_order": {"agree": 5, "disagree": 0, "too_close_to_tell": 1}, "mean_difference": -14.4, "mean_absolute_difference_as_percent_of_the_mean_size": 16.3, "mean_absolute_difference_in_changes_between_members_as_percent_of_their_mean_size": 30.6}, "LC-ωPBE-D3(BJ) against ωB97M-V": {"on_each_member's_sign": {"agree": 4, "disagree": 0}, "on_each_pair's_order": {"agree": 5, "disagree": 0, "too_close_to_tell": 1}, "mean_difference": 0.1, "mean_absolute_difference_as_percent_of_the_mean_size": 1.0, "mean_absolute_difference_in_changes_between_members_as_percent_of_their_mean_size": 7.4}, "ωB97M-V in C-PCM against ωB97M-V": {"on_each_member's_sign": {"agree": 4, "disagree": 0}, "on_each_pair's_order": {"agree": 5, "disagree": 0, "too_close_to_tell": 1}, "mean_difference": 2.22, "mean_absolute_difference_as_percent_of_the_mean_size": 5.0, "mean_absolute_difference_in_changes_between_members_as_percent_of_their_mean_size": 31.6}}}, {"quantity": "the path's highest free energy above the separate reactants at 25 °C, in kJ/mol", "methods_and_checks": ["Each cluster is a free molecule, whose name gives the bond that breaks after a dash, or as atoms 1 and 2 of its SMILES, and one step's rate isn't a film's etch rate. The functionals' values are def2-TZVPD single points by PySCF 2.15.1, in SMD water unless another continuum is named, on B3LYP-D4's structures, which a learned potential proposed, and with B3LYP-D4's vibrations. Any CCSD(T) is Psi4 1.11's DLPNO, with MP2's correction to the basis limit and ωB97M-V's solvation. The separate reactants are the cluster alone, and the etchant with its waters, each at 1 mol/L but for water, which is pure. Every method's barrier is along the path whose top is the lowest found by ωB97M-V, though it may start from a minimum beside that path, and every method's highest free energy is on that same path, which needn't be the lowest by the other methods. These calculations missed their check against measurements. ωB97M-V's barriers are 13 kJ/mol (17%) off on average for molecules in water, and order 49 of 53 clearly different pairs rightly, but its differences are about as far off as the measured ones are large. Against films' etch rates it's 27 kJ/mol (30%) off for Si, Ge and their compounds, and 44 (54%) too low for metals' oxides. It orders only 24 of 35 clear pairs of films rightly, and wrongly makes nitride faster than silica in dilute HF, and Ge slower than Si in H₂O₂."], "members": [{"member": "Ge(GeH₃)₃–OGeH₃", "ωB97M-V": 100.4, "PBE0-D3(BJ)": 100.8, "r²SCAN-D4": 92.4, "LC-ωPBE-D3(BJ)": 99.7, "ωB97M-V in C-PCM": 107.0}, {"member": "Ge(GeH₃)₂(OH)–OGeH₃", "ωB97M-V": 94.7, "PBE0-D3(BJ)": 90.3, "r²SCAN-D4": 80.0, "LC-ωPBE-D3(BJ)": 93.8, "ωB97M-V in C-PCM": 97.6}, {"member": "Ge(GeH₃)(OH)₂–OGeH₃", "ωB97M-V": 90.8, "PBE0-D3(BJ)": 85.8, "r²SCAN-D4": 74.3, "LC-ωPBE-D3(BJ)": 91.6, "ωB97M-V in C-PCM": 86.5}, {"member": "Ge(OH)₃–OGeH₃", "ωB97M-V": 66.4, "PBE0-D3(BJ)": 61.9, "r²SCAN-D4": 48.2, "LC-ωPBE-D3(BJ)": 67.6, "ωB97M-V in C-PCM": 70.1}], "agreement": {"margin": 4.0, "all methods": {"on_each_member's_sign": {"agree": 4, "disagree": 0}, "on_each_pair's_order": {"agree": 5, "disagree": 0, "too_close_to_tell": 1}}, "PBE0-D3(BJ) against ωB97M-V": {"on_each_member's_sign": {"agree": 4, "disagree": 0}, "on_each_pair's_order": {"agree": 5, "disagree": 0, "too_close_to_tell": 1}, "mean_difference": -3.38, "mean_absolute_difference_as_percent_of_the_mean_size": 4.1, "mean_absolute_difference_in_changes_between_members_as_percent_of_their_mean_size": 15.4}, "r²SCAN-D4 against ωB97M-V": {"on_each_member's_sign": {"agree": 4, "disagree": 0}, "on_each_pair's_order": {"agree": 5, "disagree": 0, "too_close_to_tell": 1}, "mean_difference": -14.4, "mean_absolute_difference_as_percent_of_the_mean_size": 16.3, "mean_absolute_difference_in_changes_between_members_as_percent_of_their_mean_size": 30.6}, "LC-ωPBE-D3(BJ) against ωB97M-V": {"on_each_member's_sign": {"agree": 4, "disagree": 0}, "on_each_pair's_order": {"agree": 5, "disagree": 0, "too_close_to_tell": 1}, "mean_difference": 0.1, "mean_absolute_difference_as_percent_of_the_mean_size": 1.0, "mean_absolute_difference_in_changes_between_members_as_percent_of_their_mean_size": 7.4}, "ωB97M-V in C-PCM against ωB97M-V": {"on_each_member's_sign": {"agree": 4, "disagree": 0}, "on_each_pair's_order": {"agree": 5, "disagree": 0, "too_close_to_tell": 1}, "mean_difference": 2.22, "mean_absolute_difference_as_percent_of_the_mean_size": 5.0, "mean_absolute_difference_in_changes_between_members_as_percent_of_their_mean_size": 31.6}}}, {"quantity": "the free energy of the whole reaction with the neutral reagent, between separate molecules with no explicit water at 25 °C, in kJ/mol", "methods_and_checks": ["Each cluster is a free molecule, whose name gives the bond that breaks after a dash, or as atoms 1 and 2 of its SMILES, and one step's rate isn't a film's etch rate. The functionals' values are def2-TZVPD single points by PySCF 2.15.1, in SMD water unless another continuum is named, on B3LYP-D4's structures, which a learned potential proposed, and with B3LYP-D4's vibrations. Any CCSD(T) is Psi4 1.11's DLPNO, with MP2's correction to the basis limit and ωB97M-V's solvation. The separate reactants are the cluster alone, and the etchant with its waters, each at 1 mol/L but for water, which is pure.", "Against eight measured equilibria, ωB97M-V's net reactions are 28 kJ/mol (109%) too favourable for the four in which HF replaces a borate's OH, and 6 (47%) off on average for the rest."], "members": [{"member": "Ge(GeH₃)₃–OGeH₃", "ωB97M-V": -5.0, "PBE0-D3(BJ)": -4.1, "r²SCAN-D4": -5.6, "LC-ωPBE-D3(BJ)": -2.0, "ωB97M-V in C-PCM": -2.6}, {"member": "Ge(GeH₃)₂(OH)–OGeH₃", "ωB97M-V": -5.1, "PBE0-D3(BJ)": -4.4, "r²SCAN-D4": -5.3, "LC-ωPBE-D3(BJ)": -2.8, "CCSD(T)": -2.5, "ωB97M-V in C-PCM": -2.3}, {"member": "Ge(GeH₃)(OH)₂–OGeH₃", "ωB97M-V": -4.4, "PBE0-D3(BJ)": -4.1, "r²SCAN-D4": -5.1, "LC-ωPBE-D3(BJ)": -2.3, "CCSD(T)": -2.2, "ωB97M-V in C-PCM": -2.5}, {"member": "Ge(OH)₃–OGeH₃", "ωB97M-V": -1.4, "PBE0-D3(BJ)": -2.0, "r²SCAN-D4": -2.5, "LC-ωPBE-D3(BJ)": -0.4, "CCSD(T)": 0.4, "ωB97M-V in C-PCM": 0.5}], "agreement": {"margin": 4.0, "all methods": {"on_each_member's_sign": {"agree": 0, "disagree": 0, "too_close_to_tell": 4}, "on_each_pair's_order": {"agree": 0, "disagree": 0, "too_close_to_tell": 6}}, "PBE0-D3(BJ) against ωB97M-V": {"on_each_member's_sign": {"agree": 3, "disagree": 0, "too_close_to_tell": 1}, "on_each_pair's_order": {"agree": 0, "disagree": 0, "too_close_to_tell": 6}, "mean_difference": 0.325, "mean_absolute_difference_as_percent_of_the_mean_size": null, "mean_absolute_difference_in_changes_between_members_as_percent_of_their_mean_size": null}, "r²SCAN-D4 against ωB97M-V": {"on_each_member's_sign": {"agree": 3, "disagree": 0, "too_close_to_tell": 1}, "on_each_pair's_order": {"agree": 0, "disagree": 0, "too_close_to_tell": 6}, "mean_difference": -0.65, "mean_absolute_difference_as_percent_of_the_mean_size": null, "mean_absolute_difference_in_changes_between_members_as_percent_of_their_mean_size": null}, "LC-ωPBE-D3(BJ) against ωB97M-V": {"on_each_member's_sign": {"agree": 0, "disagree": 0, "too_close_to_tell": 4}, "on_each_pair's_order": {"agree": 0, "disagree": 0, "too_close_to_tell": 6}, "mean_difference": 2.1, "mean_absolute_difference_as_percent_of_the_mean_size": null, "mean_absolute_difference_in_changes_between_members_as_percent_of_their_mean_size": null}, "ωB97M-V in C-PCM against ωB97M-V": {"on_each_member's_sign": {"agree": 0, "disagree": 0, "too_close_to_tell": 4}, "on_each_pair's_order": {"agree": 0, "disagree": 0, "too_close_to_tell": 6}, "mean_difference": 2.25, "mean_absolute_difference_as_percent_of_the_mean_size": null, "mean_absolute_difference_in_changes_between_members_as_percent_of_their_mean_size": null}, "CCSD(T) against ωB97M-V": {"on_each_member's_sign": {"agree": 0, "disagree": 0, "too_close_to_tell": 3}, "on_each_pair's_order": {"agree": 0, "disagree": 0, "too_close_to_tell": 3}, "mean_difference": 2.2, "mean_absolute_difference_as_percent_of_the_mean_size": null, "mean_absolute_difference_in_changes_between_members_as_percent_of_their_mean_size": null}}}]}